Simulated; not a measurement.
{"formula": "FeS2", "space_group": "Pa-3", "property": "an error bar on a formation energy", "method": {"name": "BEEF-vdW's ensemble, starting from the crystal as relaxed in r²SCAN", "program": "VASP 6.6.1", "settings": {"compare": "elements"}, "run_in": "BEEF-vdW", "as_run": ["Energies in BEEF-vdW, by VASP. Each spread is one standard deviation over its ensemble of functionals, with the structures and densities held.", "The crystal was relaxed again in BEEF-vdW, without spin, as its ground state had no moments, and its volume grew by 2.0%."], "by_quantity": ["formation energy: BEEF-vdW, with its ensemble's spread"], "in_general": "The crystal, its elements and competing phases are relaxed in BEEF-vdW, which has an ensemble of variants (Wellendorff et al., 2012). All variants are GGAs with the same dispersion, so their spread misses shared errors. Of our 124 nonmagnetic compounds, 65% had a measured enthalpy within one spread. BEEF-vdW's formation enthalpies averaged 0.18 eV per atom too shallow for insulators, 0.12 for carbides, nitrides and borides, and about right for intermetallics. VASP gives the energies, their parts, forces and stresses, and ASE makes the ensemble's members from the parts. Our own scripts step the structures to their minima, take differences between phases, and work out the members' spread and shares."}, "notes": ["Energies in BEEF-vdW, by VASP. Each spread is one standard deviation over its ensemble of functionals, with the structures and densities held.", "It wasn't set against any competing phase."], "structure": {"cell": {"a": 5.403}, "sites": [["Fe", "4a", 0, 0, 0], ["S", "8c", 0.385, 0.385, 0.385]], "relaxed_in": "r²SCAN", "starting_structure": "a measured one from the Crystallography Open Database"}, "values": {"formation_energy_in_BEEF-vdW_in_eV_per_atom": -0.422, "spread_of_the_formation_energy_over_BEEF-vdW's_ensemble_in_eV_per_atom": 0.141}, "notes_on_the_results": {"notes": ["The crystal was relaxed again in BEEF-vdW, without spin, as its ground state had no moments, and its volume grew by 2.0%.", "Formation energy: −0.422 eV per atom, with a spread of 0.141, from ferromagnetic bcc Fe (space group Im-3m) and orthorhombic S₈ (space group Fddd)."], "on_the_method": {"uncertainty_of_the_calculation": {"formation energy": "0.14 eV per atom"}}}, "run_times": {"this_calculation": ["VASP, BEEF-vdW single point, 2 runs (12 atoms): 43 s (128 k-points) and 59 s (32 k-points, light settings) on 16 vCPUs.", "The learned potential PET-OMat, finite-difference Hessian to precondition DFT's relaxation (12 atoms): 9 s on 4 vCPUs (AMD EPYC).", "VASP, BEEF-vdW relaxation (12 atoms, 54 k-points, 4 steps): 1.7 min on 16 vCPUs (AMD EPYC).", "VASP, BEEF-vdW single point with its error ensemble, 2 runs: 33 s (1 atom, 21×21×21 k-mesh, spin-polarised) and 51 s (12 atoms, 128 k-points) on 16 vCPUs (AMD EPYC).", "VASP, BEEF-vdW single point with its error ensemble (32 atoms, 32 k-points): 2.8 min on 32 vCPUs (AMD EPYC).", "Together these used 2.8 vCPU-hours."]}}